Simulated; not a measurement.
{"fragment": "TiF2", "formula": "TiF2", "covered_by": "Al*, 24 in the cell, or 17.5 a nm²", "face": "γ-TiAl(110)", "about": "Part of a network of reactions for the thermal atomic layer deposition of TiAl on itself. The slab was cut from the crystal at rev-vdW-DF2's lattice (a = 2.808, c = 4.064 Å), and is 8.4 Å thick, with its lowest 57% of atoms held and Al outermost. Its indices are those of the usual four-atom cell, whose a is √2 times that one. In rev-vdW-DF2 it had the lowest surface energy, by only 1 to 3%, of 8 endings of 5 low-index faces that aren't polar, each in its smallest cell, at chemical potentials midway between those of the film's equilibria with its two neighbouring solids. In rev-vdW-DF2's tests of this slab with Cl, CO and an adatom, a finer k-mesh than the energies' moved an energy of adsorption by up to 0.02 eV (1.3%), a wider cell (where the site was the same) by 0.02 eV (1.4%), and more held layers by 0.09 eV (6.0%), where the percentages are of those energies' mean size. The film is taken to be this form of the crystal, though it may grow in another, or be amorphous. The clean slab has no moment in rev-vdW-DF2, but r²SCAN+rVV10 has a magnetic state that is 5 meV an atom lower, which isn't used.", "method": "Plane-wave PAW DFT in our DFT code. rev-vdW-DF2 made the structures and vibrations, from starts that learned potentials proposed, and r²SCAN+rVV10, optB88-vdW and RPBE are single points on those structures. optB88-vdW is close kin to rev-vdW-DF2, so their agreement shows little. RPBE has no dispersion, so it binds large fragments too weakly, to the slab and to each other. A star marks what is adsorbed. Energies are electronic, with no zero-point energy unless they say so. PET-MAD ran with D3 dispersion. The slab is Al48Ti36, with its lowest 48 atoms held, in a cell of 1.37 nm² by 27.5 Å, with a dipole correction. Its k-mesh is 2×2 shifted for structures and 3×3 for energies, which are extrapolated from a Gaussian smearing of 0.2 eV. Each energy had a search for lower electronic states. rev-vdW-DF2's also tested for a magnet, and the other methods have spin only where it found one. In a bond or a structure the slab's atoms are marked (s) and the layer's (l), and z is from the slab's highest atom under the layer alone. Atoms count as bonded within 1.22 times the sum of their covalent radii plus 0.1 Å, and hollows of different stacking aren't told apart. Wavenumbers are with the slab held still, so by the reduced mass the stretch of a bond to one of its atoms is too low, by up to about half where that atom is much the lighter. The layer is held still too, so the stretch of a heavy atom's bond to one of its light atoms can be several times too low. The layer serves as the surface. Its atoms stay near their places in the lowest arrangement found in which all touch the slab, and none of the slab's moves by over about 1.8 Å. Each energy is taken against that layer alone. Whatever the equation names is added to the whole layer. Whether such a layer would form, or last at a process's temperature, isn't tested here.", "the_layer_alone_in_rev-vdW-DF2": {"copies_by_their_bonds": {"Al to 4 Al and 1 Ti": 12, "Al to 1 Al": 12}, "contacts_of_bonding_length_between_copies": {"Al–Al": 72}}, "known_errors": ["Against 9 binding energies of H, O and small molecules on Ru, Rh and Ir, derived from measurements, the mean absolute error was 0.33 eV (29% of the mean size) in rev-vdW-DF2, 0.49 (43%) in r²SCAN+rVV10, 0.33 (29%) in optB88-vdW and 0.29 (25%) in RPBE. In rev-vdW-DF2, all of them were too strong. RPBE's error is mostly that of NH₃ and two alkanes, which it binds too weakly or not at all. In rev-vdW-DF2, 7 differences between them of over 0.2 eV (0.61 on average) were 25% off, and 100% had the right sign. So rev-vdW-DF2 missed our pass mark (0.2 eV and 25%, with differences under 50% off and 85% right in sign). Trends between faces are barely tested. No measured case had a halogen, a precursor or a large ligand, or was on Mo or a compound.", "In all 26 whole reactions that were checked against tabulated enthalpies (of metal halides, carbonyls and RuO₄), all four methods put the way from the gaseous precursor to the film too far uphill, by a mean 1.6 to 1.9 eV a molecule (47% to 57% of the mean size). Their spread doesn't show this error, and how it's shared among the steps is unknown.", "That check is of clean faces. Among spectators only two values were checked, water's binding among O on Ru and CO's barrier to burning among O on Rh (with 0.44 of a layer, against the measured 0.5), and the mean absolute error was 0.18 eV (20% of the mean size) in rev-vdW-DF2, 0.33 (37%) in r²SCAN+rVV10, 0.18 (21%) in optB88-vdW and 0.27 (30%) in RPBE. These are too few for a pass.", "A lower arrangement may exist. A fragment that is no step's reactant has seldom had such a start.", "Of 161 random states and tops on covered faces, a search twice as long from another seed found one lower by over 0.1 eV for 29 (18%), by 1.12 eV at most, and only a higher one for 25. It found one for 1 of the 2 that had none.", "In 14 random cases with no spin in the narrower cells, VASP's r²SCAN+rVV10 gave the saddles' heights over their two ends within 0.008 eV of this program's on average (1.0% of their mean size), and 0.04 eV at worst."], "search": "The learned potential PET-MAD relaxed 112 starts, and then 64 changes to the lowest. Another learned potential relaxed the lowest again, with more starts. DFT relaxed 5 of the proposed structures.", "reaction": "Ti(solid) + 2 HF(g) → TiF2* + H2(g)", "its_energy_eV": {"covered": {"rev-vdW-DF2": -3.46, "r²SCAN+rVV10": -3.8, "optB88-vdW": -3.65, "RPBE": -3.13, "range": "0.67 eV, 19% of their mean size (0.34 eV without RPBE)", "signs": "agree"}, "clean": {"rev-vdW-DF2": -3.95, "r²SCAN+rVV10": -4.25, "optB88-vdW": -4.16, "RPBE": -3.56}}, "rise_from_the_clean_face_eV": {"rev-vdW-DF2": 0.49, "r²SCAN+rVV10": 0.45, "optB88-vdW": 0.51, "RPBE": 0.44, "range": "0.07 eV, 15% of their mean size (0.06 eV without RPBE)", "signs": "agree"}, "in_rev-vdW-DF2": {"bonded": "Ti to 5 Al; F to 1 Al", "bonded_on_the_clean_face": "Ti to 4 Al and 1 Ti; F to 1 Al (×2)", "bonds_to_the_slab_Å": {"Ti1–Al(l)": [2.74, 2.79, 2.81, 2.82, 2.96], "F3–Al(l)": [1.84]}, "own_bonds_Å": {"Ti1–F2": 1.78, "Ti1–F3": 2.0}, "bader_charge_e": -0.2, "bader_charges_e": {"Ti1": 1.32, "F2": -0.65, "F3": -0.87}, "work_function_eV": {"the_layer_alone": 4.44, "with_it": 4.68}, "structure_Å": "Ti1 0.00 0.00 4.18; F2 0.38 -0.86 5.70; F3 -1.27 1.50 4.54; Al(l) 2.06 -1.28 2.82; Al(l) -1.98 -1.35 2.85; Al(l) -1.99 1.75 2.86; Al(l) 1.94 1.61 2.94; Al(l) -0.01 0.19 1.37"}, "doubts": ["Some of these results are doubtful; see the notes after them."], "notes_on_the_results": {"doubts": ["TiF2* on the clean face has a moment, but r²SCAN+rVV10 would make the whole slab a magnet. So that method ran without spin, and its energy includes rev-vdW-DF2's change with spin, of -0.01 eV.", "TiF2* on the clean face has a moment in RPBE that differs from rev-vdW-DF2's by over 2 μB, so that energy may include the slab's own magnetism."]}, "run_times": ["a search for a fragment's layers with the learned potential PET-MAD (114 atoms): 3,559 s on 16 vCPUs (AMD EPYC).", "anneals by molecular dynamics, and relaxations with a learned potential, and not DFT (108 atoms): 106 s on one shared H100.", "relaxations with a learned potential, and not DFT, 2 runs (108 to 111 atoms): 1 to 19 s each on one shared H100.", "rev-vdW-DF2 relaxation of a slab in our DFT code, 6 runs (108 to 111 atoms): 40 to 482 s each on 16 vCPUs (AMD EPYC, Intel Xeon).", "rev-vdW-DF2 single point on a slab in our DFT code, with a search for lower electronic states, 5 runs (108 to 111 atoms): 56 to 735 s each on 16 vCPUs (AMD EPYC, Intel Xeon).", "a search for a fragment's poses with the learned potential PET-MAD (111 atoms): 685 s on 16 vCPUs (Intel Xeon).", "r²SCAN+rVV10 single point on a slab in our DFT code, with a search for lower electronic states, 2 runs (108 to 111 atoms): 204 to 217 s each on 16 vCPUs (AMD EPYC).", "optB88-vdW single point on a slab in our DFT code, with a search for lower electronic states, 2 runs (108 to 111 atoms): 52 to 92 s each on 16 vCPUs (AMD EPYC, Intel Xeon).", "RPBE single point on a slab in our DFT code, with a search for lower electronic states, 2 runs (108 to 111 atoms): 39 to 77 s each on 16 vCPUs (AMD EPYC, Intel Xeon).", "rev-vdW-DF2 force constants of an adsorbate by finite differences in our DFT code (111 atoms): 293 s on 16 vCPUs (AMD EPYC)."]}